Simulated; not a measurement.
{"series": "surface segregation, as the crystal changes (dopant: Si; its sublattice: cation sites; face: (001)-2×2; cover: H)", "what_changes": "the crystal", "about": "These values are gathered from the members' own records, and the series may have further members that aren't given here. A pair of members is compared in the methods that have both. The methods disagree on it if two put it in opposite orders, each by more than any stated margin, and it's otherwise too close to tell if one is within that margin. Signs are counted likewise. A percentage is null where the mean size is within the margin. Agreement between methods doesn't show that they're right.", "quantities": [{"quantity": "the segregation energy from a deep layer to the lowest site in the outermost layer of the atoms that it replaces, with any cover left in place, in eV", "methods_and_checks": ["Plane-wave PAW DFT on slabs in the DFT code, with no zero-point terms. The structures were relaxed with r²SCAN+rVV10, and any other method is a single point on those. This sort of step missed our check against measurements. Against 6 measured segregation enthalpies on Si(001) and Ge(001), r²SCAN+rVV10 was off by 0.29 eV on average (53% of their mean size), and too low in 4. On the same structures the error was 0.30 eV (53%) in HSE06-D3(BJ), 0.26 eV (47%) in rev-vdW-DF2, 0.28 eV (51%) in RPBE. Of 9 differences over 0.3 eV between those cases, r²SCAN+rVV10 had the right sign in 8, and was off by 0.39 eV (72%) on average. The references are all one laboratory's, from growth that may not have reached equilibrium, and no compound was checked. RPBE has no dispersion term, so can put a state that dispersion binds, as it does a large adsorbed molecule, far too high. The methods' agreement is therefore also counted without it. "], "members": [{"member": "GaP", "note": "The program warned of one of its states in HSE06-D3(BJ).", "r²SCAN+rVV10": -0.31, "HSE06-D3(BJ)": -0.26, "rev-vdW-DF2": -0.35, "RPBE": -0.54}, {"member": "InP", "r²SCAN+rVV10": -0.34, "HSE06-D3(BJ)": -0.39, "rev-vdW-DF2": -0.24, "RPBE": -0.27}], "agreement": {"margin": 0.03, "all methods but RPBE": {"on_each_member's_sign": {"agree": 2, "disagree": 0}, "on_each_pair's_order": {"agree": 0, "disagree": 1}}, "all methods": {"on_each_member's_sign": {"agree": 2, "disagree": 0}, "on_each_pair's_order": {"agree": 0, "disagree": 1}}, "HSE06-D3(BJ) against r²SCAN+rVV10": {"on_each_member's_sign": {"agree": 2, "disagree": 0}, "on_each_pair's_order": {"agree": 0, "disagree": 0, "too_close_to_tell": 1}, "mean_difference": 0.0, "mean_absolute_difference_as_percent_of_the_mean_size": 15.4, "mean_absolute_difference_in_changes_between_members_as_percent_of_their_mean_size": 333.3}, "rev-vdW-DF2 against r²SCAN+rVV10": {"on_each_member's_sign": {"agree": 2, "disagree": 0}, "on_each_pair's_order": {"agree": 0, "disagree": 0, "too_close_to_tell": 1}, "mean_difference": 0.03, "mean_absolute_difference_as_percent_of_the_mean_size": 21.5, "mean_absolute_difference_in_changes_between_members_as_percent_of_their_mean_size": 466.7}, "RPBE against r²SCAN+rVV10": {"on_each_member's_sign": {"agree": 2, "disagree": 0}, "on_each_pair's_order": {"agree": 0, "disagree": 0, "too_close_to_tell": 1}, "mean_difference": -0.08, "mean_absolute_difference_as_percent_of_the_mean_size": 46.2, "mean_absolute_difference_in_changes_between_members_as_percent_of_their_mean_size": 1000.0}}}, {"quantity": "the segregation energy from a deep layer to the lowest site in the second outermost layer of the atoms that it replaces, with any cover left in place, in eV", "methods_and_checks": ["Plane-wave PAW DFT on slabs in the DFT code, with no zero-point terms. The structures were relaxed with r²SCAN+rVV10, and any other method is a single point on those. This sort of step missed our check against measurements. Against 6 measured segregation enthalpies on Si(001) and Ge(001), r²SCAN+rVV10 was off by 0.29 eV on average (53% of their mean size), and too low in 4. On the same structures the error was 0.30 eV (53%) in HSE06-D3(BJ), 0.26 eV (47%) in rev-vdW-DF2, 0.28 eV (51%) in RPBE. Of 9 differences over 0.3 eV between those cases, r²SCAN+rVV10 had the right sign in 8, and was off by 0.39 eV (72%) on average. The references are all one laboratory's, from growth that may not have reached equilibrium, and no compound was checked. RPBE has no dispersion term, so can put a state that dispersion binds, as it does a large adsorbed molecule, far too high. The methods' agreement is therefore also counted without it. "], "members": [{"member": "GaP", "note": "The program warned of one of its states in HSE06-D3(BJ).", "r²SCAN+rVV10": -0.37, "HSE06-D3(BJ)": -0.39, "rev-vdW-DF2": -0.36, "RPBE": -0.4}, {"member": "InP", "r²SCAN+rVV10": -0.55, "HSE06-D3(BJ)": -0.57, "rev-vdW-DF2": -0.5, "RPBE": -0.52}], "agreement": {"margin": 0.03, "all methods but RPBE": {"on_each_member's_sign": {"agree": 2, "disagree": 0}, "on_each_pair's_order": {"agree": 1, "disagree": 0}}, "all methods": {"on_each_member's_sign": {"agree": 2, "disagree": 0}, "on_each_pair's_order": {"agree": 1, "disagree": 0}}, "HSE06-D3(BJ) against r²SCAN+rVV10": {"on_each_member's_sign": {"agree": 2, "disagree": 0}, "on_each_pair's_order": {"agree": 1, "disagree": 0}, "mean_difference": -0.02, "mean_absolute_difference_as_percent_of_the_mean_size": 4.3, "mean_absolute_difference_in_changes_between_members_as_percent_of_their_mean_size": 0.0}, "rev-vdW-DF2 against r²SCAN+rVV10": {"on_each_member's_sign": {"agree": 2, "disagree": 0}, "on_each_pair's_order": {"agree": 1, "disagree": 0}, "mean_difference": 0.03, "mean_absolute_difference_as_percent_of_the_mean_size": 6.5, "mean_absolute_difference_in_changes_between_members_as_percent_of_their_mean_size": 22.2}, "RPBE against r²SCAN+rVV10": {"on_each_member's_sign": {"agree": 2, "disagree": 0}, "on_each_pair's_order": {"agree": 1, "disagree": 0}, "mean_difference": 0.0, "mean_absolute_difference_as_percent_of_the_mean_size": 6.5, "mean_absolute_difference_in_changes_between_members_as_percent_of_their_mean_size": 33.3}}}]}